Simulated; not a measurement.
{"formula": "Y2Zn3In", "space_group": "Fmmm", "property": "plasma frequency and Fermi velocity", "method": {"name": "r²SCAN", "program": "Our DFT code and BoltzTraP2 26.3.1", "known_error": "In our tests on 28 metals, its plasma frequencies missed the measured ones by 13% in the median and were mostly too high, most of all in the magnets Fe and FeSn, at 1.7 and 2.6 times the measured."}, "notes": ["BoltzTraP2 interpolated the bands from 2526 irreducible k-points. The sums over the Fermi surface are at 300 K, without spin–orbit coupling. The plasma frequency is Drude's, unscreened. All electrons are taken to have one mean free path λ, which isn't calculated. Correlations that make electrons heavier are left out."], "values": {"plasma_frequency_eV": 3.89, "rms_fermi_velocity_1e5_m_per_s": 4.94, "resistivity_times_mean_free_path_1e-16_ohm_m2": 17.5, "lowest_plasma_frequency_eV": 3.62, "highest_plasma_frequency_eV": 4.14, "resistivity_times_mean_free_path_along_best_axis_1e-16_ohm_m2": 16.1, "resistivity_times_mean_free_path_along_worst_axis_1e-16_ohm_m2": 19.6}, "structure": {"cell": {"a": 7.271, "b": 9.033, "c": 15.622}, "sites": [["Y", "8f", 0.25, 0.25, 0.25], ["Y", "8g", 0.2421, 0, 0], ["Zn", "8i", 0, 0, 0.1623], ["Zn", "16m", 0, 0.2437, 0.0805], ["In", "8i", 0, 0, 0.3349]], "relaxed_in": "r²SCAN", "starting_structure": "a calculated one from the Alexandria database"}, "ground_state": {"method": "r²SCAN", "program": "our DFT code", "energy_above_hull_meV_per_atom": 31, "magnetic_order": "none"}, "repeats": [{"of": "a sum over the Fermi surface", "report": ["Fermi surface at 300 K, on the structure that our DFT code relaxed, by BoltzTraP2 on VASP's bands in r²SCAN without spin–orbit coupling.", "The plasma frequency is 4.15 eV along b, 3.91 along c and 3.63 along a, with a root mean square of 3.90. The root-mean-square velocity is 4.97 × 10⁵ m/s. On its own k-mesh and at 300 K, this sum has 0.50 states per eV and atom at the Fermi level.", "With one mean free path for all electrons, the resistivity times that path is 16.1 × 10⁻¹⁶ Ω m² along b, 17.3 along a and 19.7 along c, with a harmonic mean of 17.5.", "Each run chooses its own uniform k-mesh, which here has 17,280 points, so part of any difference from another run may be the mesh's."], "run_times": {"this_calculation": ["BoltzTraP2, band interpolation and Boltzmann transport, 5 runs (12 atoms, 8 bands): from 5 s (60 irreducible k-points) to 33 s (2,526 irreducible k-points) on 4 vCPUs (AMD EPYC), summing to 65 s."]}}], "notes_on_the_results": {"notes": ["The plasma frequency is 4.14 eV along b, 3.90 along c and 3.62 along a, with a root mean square of 3.89. On their own k-mesh, these sums have 0.51 states per eV and atom at the Fermi level.", "The resistivity times λ is 16.1 × 10⁻¹⁶ Ω m² along b, 17.3 along a and 19.6 along c, with a harmonic mean of 17.5."]}, "run_times": {"this_property": ["Our DFT code, r²SCAN single point with band energies, 10 runs (12 atoms, 189 k-points): from 10 s (bands at 60 k-points) to 67 s (bands at 1,263 k-points) on 16 vCPUs (AMD EPYC), summing to 5.1 min.", "BoltzTraP2, band interpolation and Boltzmann transport, 5 runs (12 atoms, 8 bands): from 3 s (60 irreducible k-points) to 40 s (2,526 irreducible k-points) on 4 vCPUs (AMD EPYC), summing to 62 s.", "Together these used 86 vCPU-minutes."]}}